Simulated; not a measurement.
{"formula": "SrSn2P2", "space_group": "P-3m1", "property": "plasma frequency and Fermi velocity", "method": {"name": "r²SCAN+rVV10", "program": "The DFT code and BoltzTraP2 26.3.1", "known_error": "In our tests on 28 metals, its plasma frequencies missed the measured ones by 13% in the median and were mostly too high, most of all in the magnets Fe and FeSn, at 1.7 and 2.6 times the measured."}, "caution": "Some of these results are doubtful; see the notes after them.", "values": {"plasma_frequency_eV": null, "rms_fermi_velocity_1e5_m_per_s": null, "resistivity_times_mean_free_path_1e-16_ohm_m2": null}, "structure": {"cell": {"a": 4.019, "c": 9.739}, "sites": [["Sr", "1a", 0, 0, 0], ["Sn", "2d", "1/3", "2/3", 0.3437], ["P", "2d", "1/3", "2/3", 0.7975]], "relaxed_in": "r²SCAN+rVV10", "starting_structure": "a calculated one from the Open Quantum Materials Database"}, "ground_state": {"method": "r²SCAN+rVV10", "program": "dft", "energy_above_hull_meV_per_atom": 38, "magnetic_order": "none"}, "notes_on_the_results": {"notes": ["BoltzTraP2 interpolated the bands from 449 irreducible k-points. The sums over the Fermi surface are at 300 K, without spin–orbit coupling. The plasma frequency is Drude's, unscreened. All electrons are taken to have one mean free path λ, which isn't calculated. Correlations that make electrons heavier are left out. The figures below failed a check, so they are only a guide, and aren't given as values.", "The plasma frequency is 0.24 eV in the ab plane and 0.29 along c, with a root mean square of 0.26. The root-mean-square velocity is 2.43 × 10⁵ m/s. On their own k-mesh, these sums have 0.012 states per eV and atom at the Fermi level.", "The resistivity times λ is 2100 × 10⁻¹⁶ Ω m² in the ab plane and 1700 along c, with a harmonic mean of 1900. A product of over 999 isn't given as a value, since it is only rough, and the k-mesh's noise can make it far too low.", "With under 0.02 states per eV and atom at the Fermi level the sums are unsure, since the k-meshes may miss or misjudge such small pockets of carriers. The valence and conduction bands overlap by next to nothing, if at all, so the number of carriers depends strongly on the temperature.", "The remaining notes are on the crystal's structure and ground state.", "The crystal lies 38 meV per atom above another structure of this formula, one built by analogy with a form of SrSn₂As₂, in space group R-3m.", "The ground state's bands, in r²SCAN+rVV10, touch or overlap only slightly, and that functional can close a real gap."]}, "run_times": {"this_property": ["r²SCAN+rVV10 single point with band energies (5 atoms, 400 k-points, bands at 69 k-points): 8 s on 4 vCPUs (AMD EPYC).", "r²SCAN+rVV10 single point with band energies, 4 runs (5 atoms, 400 k-points): from 4 s (bands at 183 k-points) to 9 s (bands at 449 k-points) on 16 vCPUs, summing to 25 s.", "BoltzTraP2, band interpolation and Boltzmann transport, 3 runs (5 atoms, 2 bands): from 3 s (449 irreducible k-points) to 4 s (183 irreducible k-points) on 4 vCPUs (Intel Xeon), summing to 11 s.", "Together these used 7.9 vCPU-minutes."]}}